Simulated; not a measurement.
{"formula": "YNi2Tl", "space_group": "Pmma", "property": "Bader charges", "method": {"name": "r²SCAN, with Bader's analysis of the density", "program": "our DFT code", "known_error": "In our tests on over 100 crystals, our DFT code's and VASP's mean charges of an element differed by 0.01 e in the median, and by about 0.3 e at most, in perchlorates, where our DFT code's match a calculation with all the electrons."}, "notes": ["Sites are numbered by element in the order of the structure's list, and are given only where an element's atoms differ by 0.05 e or more.", "A Bader charge is not an oxidation state: in a salt it's usually smaller, and in an alloy it also counts how the atoms share the space.", "Our own script averages the atoms' charges, and gives any maximum of the density on a bond between two like atoms of a non-metal or metalloid to those atoms.", "Electrons between the atoms, as in an electride, count as an atom's unless the density has a maximum there.", "The values leave out spin–orbit coupling."], "structure": {"cell": {"a": 5.089, "b": 3.969, "c": 7.108}, "sites": [["Y", "2e", 0.25, 0, 0.2665], ["Ni", "2b", 0, 0.5, 0], ["Ni", "2e", 0.25, 0, 0.8953], ["Tl", "2f", 0.25, 0.5, 0.6466]], "relaxed_in": "r²SCAN", "starting_structure": "a calculated one, made by putting other elements into a structure from the Materials Project or the Crystallography Open Database and relaxing it with the learned potential PET-OMat"}, "values": {"mean_charges_e": {"Y": 1.62, "Ni": -0.47, "Tl": -0.69}, "charges_of_unlike_sites_e": {"Ni1": -0.43, "Ni2": -0.5}, "mean_basin_volumes_Å3": {"Y": 15.9, "Ni": 14.1, "Tl": 27.8}}, "ground_state": {"method": "r²SCAN", "program": "our DFT code", "energy_above_hull_meV_per_atom": 10, "magnetic_order": "none"}, "run_times": {"this_property": ["Our DFT code, r²SCAN single point with Bader charges (8 atoms, 630 k-points): 43 s on 4 vCPUs (Intel Xeon)."]}}